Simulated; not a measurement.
{"formula": "Y2W2Ge2C", "space_group": "C2/m", "property": "plasma frequency and Fermi velocity", "method": {"name": "r²SCAN", "program": "The DFT code and BoltzTraP2 26.3.1", "known_error": "In our tests on 28 metals, its plasma frequencies missed the measured ones by 13% in the median and were mostly too high, most of all in the magnets Fe and FeSn, at 1.7 and 2.6 times the measured."}, "notes": ["BoltzTraP2 interpolated the bands from 3572 irreducible k-points. The sums over the Fermi surface are at 300 K, without spin–orbit coupling. The plasma frequency is Drude's, unscreened. All electrons are taken to have one mean free path λ, which isn't calculated. Correlations that make electrons heavier are left out."], "values": {"plasma_frequency_eV": 3.0, "rms_fermi_velocity_1e5_m_per_s": 5.05, "resistivity_times_mean_free_path_1e-16_ohm_m2": 29.4, "lowest_plasma_frequency_eV": 2.77, "highest_plasma_frequency_eV": 3.15, "resistivity_times_mean_free_path_along_best_axis_1e-16_ohm_m2": 26.6, "resistivity_times_mean_free_path_along_worst_axis_1e-16_ohm_m2": 34.7}, "structure": {"cell": {"a": 11.038, "b": 3.866, "c": 7.148, "beta": 123.81}, "sites": [["Y", "4i", 0.4288, 0, 0.7089], ["W", "4i", 0.2055, 0, 0.0781], ["Ge", "4i", 0.1379, 0, 0.658], ["C", "2a", 0, 0, 0]], "relaxed_in": "r²SCAN", "starting_structure": "a calculated one from the Alexandria database"}, "ground_state": {"method": "r²SCAN", "program": "dft", "energy_above_hull_meV_per_atom": 51, "magnetic_order": "none"}, "notes_on_the_results": {"notes": ["The plasma frequency is 3.15 eV at 10° from the normal to the ab plane, 3.06 at 10° from a and 2.77 along b, with a root mean square of 3.00. On their own k-mesh, these sums have 0.24 states per eV and atom at the Fermi level.", "The resistivity times λ is 26.6 × 10⁻¹⁶ Ω m² at 24° from the normal to the ab plane, 28.1 at 3° from [10−1] and 34.7 along b, with a harmonic mean of 29.4."]}, "run_times": {"this_property": ["r²SCAN single point with band energies, 8 runs (7 atoms, 360 k-points): from 5 s (bands at 186 k-points) to 28 s (bands at 1,786 k-points) on 16 vCPUs (AMD EPYC), summing to 1.9 min.", "BoltzTraP2, band interpolation and Boltzmann transport, 3 runs (7 atoms, 3 bands): from 3 s (186 irreducible k-points) to 9 s (1,224 irreducible k-points) on 4 vCPUs (AMD EPYC), summing to 17 s.", "BoltzTraP2, band interpolation and Boltzmann transport (7 atoms, 3 bands, 3,572 irreducible k-points): 26 s on 32 vCPUs (AMD EPYC).", "Together these used 46 vCPU-minutes."]}}